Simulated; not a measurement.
{"formula": "K3NaCr2O8", "space_group": "P-3m1", "property": "spin–orbit splittings at the band edges", "method": {"name": "r²SCAN with spin–orbit coupling", "program": "dft", "known_error": "In our tests on 11 semiconductors with no atom heavier than tellurium, r²SCAN's split-off energies were typically 5% under the measured ones (in Carrier and Wei, arXiv:cond-mat/0403409), while its gaps are usually too narrow, and its spin splittings have had only one test against measurement (Sakano et al., arXiv:1205.3005)."}, "notes": ["The bands, and so the gap, were made self-consistent with spin–orbit coupling, with no atom moved.", "The crystal has an inversion, which with time reversal keeps every level twofold, so no band's spins are split.", "The remaining notes are on the crystal's structure and ground state.", "In a chromate or an alkali metal's vanadate, the gap in r²SCAN can be too wide, as four were by 15 to 23% in our tests."], "structure": {"cell": {"a": 5.814, "c": 7.478}, "sites": [["K", "1a", 0, 0, 0], ["K", "2d", "1/3", "2/3", 0.3386], ["Na", "1b", 0, 0, 0.5], ["Cr", "2d", "1/3", "2/3", 0.7762], ["O", "2d", "1/3", "2/3", 0.9928], ["O", "6i", 0.1802, 0.8198, 0.6983]], "relaxed_in": "r²SCAN", "starting_structure": "a measured one from the Crystallography Open Database"}, "values": {"r²SCAN_gap_without_the_coupling_eV": 3.32, "r²SCAN_gap_with_the_coupling_eV": 3.32, "valence_top_at": "Γ", "conduction_bottom_at": "M", "valence_spin_splitting_meV": 0, "valence_spin_splitting_coefficient_α_eV_Å": 0, "conduction_spin_splitting_meV": 0, "conduction_spin_splitting_coefficient_α_eV_Å": 0}, "ground_state": {"method": "r²SCAN", "program": "dft", "energy_above_hull_meV_per_atom": 0, "magnetic_order": "none"}, "notes_on_the_results": {"notes": ["Without the coupling, neither edge is a threefold level that lies clear of the other bands, so no split-off energy is given."]}, "run_times": {"this_property": ["r²SCAN+SOC single point with band energies (14 atoms, 48 k-points, with a search for the band edges over many further k-points): 10 s on 16 vCPUs (AMD EPYC)."]}}